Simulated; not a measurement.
{"formula": "Hf3ZrSe8", "space_group": "R-3m", "property": "band gap", "method": {"name": "HSE06, without phonons or spin–orbit coupling, but for the values that name the coupling", "program": "dft"}, "notes": ["The change that spin–orbit coupling makes to the gap is from HSE06 made self-consistent with it.", "In our tests on 16 gaps under 4 eV, HSE06 with the coupling was 0.2 eV narrower than measured on average, and it can be 1 eV narrower in an ionic crystal."], "values": {"band_gap_eV": 0.97, "gap_type": "direct", "valence_top_at": "Γ", "conduction_bottom_at": "Γ", "least_direct_gap_eV": 0.97, "band_gap_with_spin_orbit_eV": 0.77, "least_direct_gap_with_spin_orbit_eV": 0.77}, "structure": {"cell": {"a": 7.526, "c": 19.068}, "sites": [["Hf", "9d", 0.5, 0, 0.5], ["Zr", "3b", 0, 0, 0.5], ["Se", "6c", 0, 0, 0.2483], ["Se", "18h", 0.1654, 0.8346, 0.0848]], "relaxed_in": "r²SCAN+rVV10", "starting_structure": "a calculated one from the Alexandria database"}, "ground_state": {"method": "r²SCAN+rVV10", "program": "dft", "energy_above_hull_meV_per_atom": 9, "band_gap_eV": 0.62, "band_gap_with_spin_orbit_eV": 0.45, "magnetic_order": "none"}, "notes_on_the_results": {"notes": ["The remaining notes are on the crystal's structure and ground state.", "The crystal's relaxation began in space group C2/m with 12 atoms in the primitive cell, and ended within 0.03 Å of the higher symmetry of space group R-3m."], "on_the_method": {"known_error": "In our tests on 27 semiconductors to which it gave under 1 eV, HSE06 missed the measured gap by 0.2 eV on average."}}, "run_times": {"this_property": ["HSE06 single point with band energies (12 atoms, 48 k-points, bands at 4 k-points): 54 s on 16 vCPUs (AMD EPYC).", "HSE06 single point (12 atoms, 16 k-points): 16 s on 16 vCPUs (AMD EPYC).", "HSE06+SOC single point (12 atoms, 16 k-points): 1.9 min on 16 vCPUs (AMD EPYC).", "Together these used 48 vCPU-minutes."]}}